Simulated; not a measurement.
{"formula": "RbAgRuBr6", "space_group": "C2", "property": "band gap", "method": {"name": "HSE06, without phonons or spin–orbit coupling", "program": "dft", "known_error": "In our one test on a magnet of a 4d or 5d metal HSE06's gap was about 2 eV wider than the measured one, and in 44 magnetic insulators of 3d metals it missed by 0.7 eV on average."}, "notes": ["Whether the gap is direct is judged in the zone of the magnetic cell, which is twice as large as the crystal's primitive cell and folds its bands.", "The remaining notes are on the crystal's structure and ground state.", "r²SCAN+rVV10 can choose the wrong magnetic order, or give one to a crystal that really has none."], "caution": "The crystal's structure or ground state is in some doubt; see the notes after the results.", "structure": {"cell": {"a": 7.191, "b": 11.698, "c": 7.161, "beta": 91.46}, "sites": [["Rb", "2a", 0, 0, 0], ["Ag", "2b", 0, 0.6842, 0.5], ["Ru", "2b", 0, 0.3323, 0.5], ["Br", "4c", 0.1472, 0.485, 0.6905], ["Br", "4c", 0.1713, 0.1866, 0.6916], ["Br", "4c", 0.2385, 0.821, 0.7245]], "relaxed_in": "r²SCAN+rVV10", "starting_structure": "a calculated one from the Alexandria database"}, "values": {"band_gap_eV": 1.25, "gap_type": "indirect", "least_direct_gap_eV": 1.31}, "ground_state": {"method": "r²SCAN+rVV10", "program": "dft", "energy_above_hull_meV_per_atom": 81, "band_gap_eV": 0.29, "magnetic_order": "antiferromagnetic"}, "notes_on_the_results": {"notes": ["The remaining notes are on the crystal's structure and ground state.", "The crystal's relaxation began in space group P312 with 9 atoms in the primitive cell, and didn't keep that symmetry.", "The ground state leaves out spin–orbit coupling, which is strong on Ru, and can change or remove the moments, and with them the order and any gap."]}, "run_times": {"this_property": ["HSE06 single point with band energies (18 atoms, 16 k-points, bands at 5 k-points, spin-polarised): 79 s on 32 vCPUs (AMD EPYC)."]}}